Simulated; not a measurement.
{"formula": "Zr2Ni2Rh", "space_group": "P4/mbm", "property": "optical response and colour of a metal", "method": {"name": "r²SCAN", "program": "dft", "known_error": "In our tests on 21 metals, its reflectance near 633 nm missed the measured one by 4 percentage points in the median, but by 19 to 28 in copper, TiN and AuAl₂, and in an earlier test by 38 in VN."}, "notes": ["The spectrum is that of independent particles, without local fields or spin–orbit coupling. The free electrons' damping isn't calculated, but taken as 0.1 eV. The transitions between bands are smeared by 0.1 eV, and their lifetimes, which would smooth peaks and dips, are left out.", "A reflectance is a flat surface's at normal incidence, and the colour is that of its mirror reflection in daylight. They and ε are means over polarisations. The film is free-standing and has that mean ε, and the sunlight is AM1.5G. The sphere is far smaller than the wavelength, and a value for a range is a mean over photon energy. The dip is the lowest clear local minimum from 390 to 750 nm, and its place is only rough.", "The lowest plasmon is taken as the first energy at which ε₁ rises through zero with an ε₂ under 2, or under 5 if that zero is sharp. The strongest peak of energy loss can lie far higher. Over 8 eV ε₁ often grazes zero, so the plasmon can be many eV wide, and another zero could have counted. Its energy hasn't been tested against measurement."], "values": {"unscreened_plasma_energy_of_free_electrons_eV": 3.82, "least_unscreened_plasma_energy_over_polarisations_eV": 3.49, "polarisation_of_plasmon_and_onset": "along c", "lowest_plasmon_eV": 10.21, "interband_onset_eV": null, "reflectance_percent": {"450 nm": 52, "550 nm": 51, "633 nm": 56, "650 nm": 57}, "permittivity_at_633_nm": {"ε1": -1.8, "ε2": 18}, "dip_in_reflectance": {"wavelength_nm": 500, "reflectance_percent": 49}, "interband_ε2": {"0.5 eV": 83, "0.75 eV": 40, "1 eV": 34, "1.25 eV": 32, "1.5 eV": 29, "2 eV": 17, "3 eV": 19, "5 eV": 9.5}, "plasmonic_quality_−ε1/ε2_at_633_nm": 0.1, "colour_CIELAB": {"L*": 77, "a*": 4, "b*": 0, "C*": 4}, "sunlight_absorbed_by_an_opaque_piece_percent": 40, "daylight_through_a_10_nm_film_percent": 25, "width_of_hyperbolic_range_eV": 0.0, "absorption_of_a_small_sphere_in_water_um2_per_um3": {"400 to 700 nm": 13, "700 to 1350 nm": 4.9}, "mean_interband_ε2_from_800_to_2500_nm": 38}, "structure": {"cell": {"a": 6.895, "c": 3.273}, "sites": [["Zr", "4g", 0.1797, 0.6797, 0], ["Ni", "4h", 0.3778, 0.8778, 0.5], ["Rh", "2b", 0, 0, 0.5]], "relaxed_in": "r²SCAN", "starting_structure": "a calculated one from the Alexandria database"}, "ground_state": {"method": "r²SCAN", "program": "dft", "energy_above_hull_meV_per_atom": 67, "magnetic_order": "none"}, "notes_on_the_results": {"notes": ["The free electrons' plasma energy is 3.82 eV (3.5 across c and 4.4 along c). The plasmon is given for light polarised along c, where the crystal conducts best. That polarisation's ε₁ first rises through zero at 2.41 eV, but with an ε₂ of 13 that is too damped to count as a plasmon. The lowest zero that is sharp, or has little loss, is the plasmon at 10.21 eV.", "For light polarised along c, the ε₂ of the transitions between bands is already over 1 at 0.3 eV, the lowest energy that is looked at, so no onset is given. A clear window, in which it stays under 1 just above the plasmon, is looked for only where the plasmon lies under 5 eV.", "At 633 nm, by axis, ε is 3.3 + 18i across c and −12 + 17i along c. Depending on the polarisation, it reflects 50% across c and 68% along c, a contrast of 18 points.", "The absorption of a small sphere of it in water has no strong, clear peak between 0.5 and 5 eV, but rises to 56 μm² per μm³ by 5 eV. The sphere's plasmon needs ε₁ near −3.5 and a small ε₂.", "From 1.50 eV to 2.41 eV, ε₁ is negative for one polarisation and positive for another, and that is the widest of several such stretches. But to count as hyperbolic it has to be larger in size than ε₂ in both, and no such range is 0.05 eV wide. Within that stretch it comes nearest at 2.12 eV, where ε is 5.4 + 19i across c and −6.9 + 14i along c."]}, "run_times": {"this_property": ["r²SCAN single point with independent-particle optics (10 atoms, 400 k-points, 200-point k-mesh for the optics, 178 bands, k·p interpolation between the k-points): 1.9 min on 4 vCPUs (Intel Xeon)."]}}